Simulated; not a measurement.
{"material": "amorphous SiO₂/largely crystalline HfO₂ with an oxide layer of 50% Rb and 50% Ta", "family": "dipole layers between amorphous silica and largely crystalline hafnia", "design": {"dopant": "Rb", "codopant": "Ta", "share": 50}, "added_cations_1e14_per_cm2": {"Rb": 3.63, "Ta": 3.63}, "method": "Learned potentials made this structure. NEP89 quenched the two films, and PET-MAD relaxed them, and then, with every mass set to 25 u, melted the middle of the stack at 5000 K, held it at 3200 K for 4.5 ps, cooled it to 1400 K in 9 ps and then to 100 K, and relaxed it. r²SCAN at 500 eV (PAW, Γ point, dipole correction) then relaxed it for up to 12 steps, towards 0.12 eV/Å. Atoms tagged 0 stayed where the potentials put them, and those tagged 2 moved as one body. The undoped stacks' and crystalline oxides' values were calculated beforehand in the DFT code, with the same PAW files. A threshold shift is the vacuum step of a blank, which is the same stack with a layer of HfO₂, less this stack's.", "check_against_measurements": "This method missed its check: for six elements, differences between mean shifts were 0.32 V off, where 0.25 was allowed and predicting no change gives 0.44. That supports a large change's direction, and not its size. The other quantities are unchecked. No measured shift was compared for Rb.", "limits": "There is no silicon channel, gate metal or fixed charge, and the layer was put at the interface by hand. The potentials have no explicit long-range electrostatics. PET-MAD's energies favour large dipoles more than r²SCAN's do, so it probably exaggerates differences between layers. The slab's free faces can set its gap. The melt's height is fixed by an assumed volume for each oxide, which the added thickness mostly repeats.", "note": "This is one small glass. Its step scatters from glass to glass by 0.6 to 1.2 V, depending on the layer, so only the mean of many is a prediction. A state's shares are as the DFT code divides it among the atoms, and another division would give other shares.", "zero_of_the_shifts": "The blank only adds HfO₂ to HfO₂, which should shift nothing, yet its vacuum step lies 0.26 ± 0.05 V from that of the stack with no layer, for an unknown cause. So the zero of these shifts is unsure by about that much, and those from the blank were mostly more negative than the measured ones.", "threshold_shift_of_all_cells_V": {"mean": -1.18, "standard_error": 0.084, "cells": 128, "mean_from_the_stack_with_no_layer": -0.916}, "r2SCAN": {"vacuum_step_hafnia_less_silica_eV": 1.459, "slab_gap_eV": 2.712, "highest_filled_state_shares": {"O": 0.95, "Si": 0.0, "Hf": 0.04, "Rb": 0.0, "Ta": 0.01}, "lowest_empty_state_shares": {"O": 0.69, "Si": 0.3, "Hf": 0.0, "Rb": 0.01, "Ta": 0.0}, "threshold_shift_V": -3.25, "largest_force_left_eV_per_angstrom": 0.095, "dopants": {"Rb": {"effective_coordination_number": 4.09, "oxygen_bond_angstrom": 2.847, "share_of_its_oxygens_on_Si": 0.39, "share_of_its_oxygens_on_Hf": 0.5}, "Ta": {"effective_coordination_number": 5.33, "oxygen_bond_angstrom": 1.964, "share_of_its_oxygens_on_Si": 0.11, "share_of_its_oxygens_on_Hf": 0.79}}, "Si_O_Si_bridges": 46, "oxygens_on_one_Si": 3, "O_O_bonds": 0}, "structure_from_the_learned_potentials": {"cell_angstrom": [10.5, 10.5, 30.0], "elements": "O O Si O Si O Si O O O O Si O Si O O Si O O O O O O Si O O O O Si O O O Si Si Si O O Si O O Si O Si O O Si Si O O Si O Si Si O Si Si O O O O O O O O O O O Si O O Si Si Hf O O Hf O Hf Hf O O O O O O Hf O Hf O O O O O Hf Hf O Hf Hf O O Hf Hf O O Hf Hf Hf O O Hf O Hf O O O O O O Hf Hf O O O Hf O Hf O O O O O O O O O O O O Hf O O O Hf Hf O Rb O Ta O Rb Ta Ta Rb O O O O O O Rb Ta O O O", "tags": "11100011000100101010111111001111011110100100110001010000101110011011010122222211221222221121222212211121121121211122221212121121112111112112112111111111111111111111", "positions_angstrom": [[7.282, 2.834, 10.508], [3.525, 5.532, 10.103], [1.012, 7.572, 11.533], [10.055, 2.446, 9.181], [4.059, 4.326, 6.231], [10.076, 6.903, 8.022], [3.557, 6.473, 11.405], [8.221, 1.849, 12.667], [9.13, 8.247, 6.144], [6.52, 6.773, 7.986], [8.006, 0.011, 6.076], [4.717, 9.21, 10.968], [5.602, 4.932, 6.165], [1.937, 6.441, 5.923], [1.223, 7.503, 9.949], [5.473, 0.71, 6.813], [6.307, 5.567, 12.851], [7.048, 4.171, 8.218], [6.455, 5.926, 14.402], [9.766, 10.467, 7.929], [9.076, 0.65, 10.511], [5.86, 8.318, 10.277], [1.261, 9.074, 12.077], [3.392, 1.342, 9.68], [5.208, 2.253, 8.979], [9.979, 7.059, 11.797], [3.003, 5.303, 5.385], [2.064, 6.485, 7.548], [9.582, 1.604, 11.78], [6.618, 3.977, 12.724], [1.237, 4.424, 9.419], [4.827, 6.026, 12.308], [3.913, 1.186, 6.657], [8.74, 6.447, 10.882], [6.605, 2.859, 9.048], [4.369, 0.07, 10.171], [2.08, 6.476, 12.188], [9.46, 9.825, 6.439], [7.529, 6.193, 11.943], [7.665, 1.368, 8.27], [1.809, 9.397, 6.18], [8.186, 7.524, 9.802], [6.841, 5.403, 7.162], [6.835, 9.361, 8.189], [0.27, 0.816, 12.55], [10.361, 3.819, 10.033], [6.793, 7.977, 9.044], [0.389, 10.054, 5.655], [3.007, 0.001, 5.948], [4.573, 0.581, 13.073], [3.948, 2.685, 5.938], [2.892, 4.3, 9.237], [1.074, 7.456, 8.383], [0.328, 6.162, 5.618], [9.141, 1.09, 8.945], [9.542, 6.713, 6.496], [5.111, 9.632, 12.492], [3.537, 4.511, 7.711], [3.153, 2.928, 10.089], [5.497, 1.674, 12.255], [9.301, 5.072, 10.169], [3.166, 1.264, 8.103], [1.465, 8.93, 7.743], [2.959, 0.594, 12.76], [3.581, 8.061, 11.041], [2.218, 7.992, 5.418], [10.243, 3.098, 11.515], [6.836, 2.539, 12.074], [8.254, 5.712, 6.382], [1.958, 0.7, 10.401], [6.946, 0.243, 7.319], [1.65, 0.17, 11.897], [9.865, 8.748, 24.178], [2.861, 2.25, 22.609], [8.11, 4.654, 24.605], [8.114, 0.84, 23.089], [9.859, 2.253, 22.606], [4.612, 0.84, 23.093], [4.439, 5.185, 18.883], [8.345, 1.049, 20.753], [2.861, 7.498, 22.593], [1.113, 9.892, 24.61], [4.652, 8.867, 20.622], [8.116, 9.897, 24.61], [9.863, 4.971, 22.79], [6.364, 8.749, 24.182], [6.362, 10.225, 22.8], [1.114, 6.086, 23.073], [4.736, 3.744, 14.846], [6.386, 6.068, 19.052], [4.61, 9.896, 24.615], [4.949, 3.557, 17.415], [9.868, 7.499, 22.59], [2.863, 3.504, 24.191], [6.362, 3.507, 24.186], [8.111, 2.211, 24.562], [4.473, 10.46, 19.285], [9.861, 3.505, 24.188], [9.864, 10.225, 22.794], [4.86, 3.665, 20.34], [2.845, 7.749, 20.397], [8.185, 5.098, 19.405], [4.614, 2.209, 24.566], [2.676, 2.316, 16.035], [6.299, 7.62, 20.43], [1.113, 0.839, 23.088], [8.091, 2.508, 17.069], [1.119, 6.374, 20.905], [1.113, 7.45, 24.548], [9.868, 7.837, 20.471], [1.113, 4.648, 24.606], [2.938, 2.614, 20.527], [1.128, 3.694, 20.797], [4.526, 6.338, 20.82], [6.363, 4.972, 22.785], [8.116, 7.456, 24.544], [6.358, 2.251, 22.606], [2.865, 4.969, 22.792], [1.069, 5.068, 19.204], [8.114, 6.089, 23.071], [9.754, 9.475, 19.039], [4.614, 4.653, 24.606], [2.774, 6.451, 18.813], [2.862, 8.747, 24.18], [1.118, 8.876, 20.623], [9.95, 2.558, 20.531], [1.108, 2.206, 24.563], [9.885, 2.326, 15.954], [8.018, 8.838, 20.728], [6.599, 2.331, 15.857], [6.365, 7.502, 22.592], [6.324, 0.897, 19.346], [1.17, 0.284, 17.08], [2.811, 3.988, 19.048], [2.847, 1.266, 19.069], [0.099, 1.753, 18.718], [4.616, 7.455, 24.544], [8.225, 0.536, 17.544], [6.482, 2.521, 20.515], [2.863, 10.223, 22.797], [4.888, 5.988, 16.837], [4.516, 1.165, 21.004], [4.613, 6.088, 23.071], [1.173, 10.409, 19.149], [1.034, 4.139, 17.258], [5.45, 8.64, 16.077], [1.06, 1.095, 20.96], [0.96, 2.224, 16.997], [8.135, 3.71, 20.98], [2.533, 5.264, 15.318], [5.907, 4.686, 15.984], [7.894, 10.2, 19.25], [9.332, 4.578, 14.269], [6.476, 8.957, 18.756], [7.285, 3.248, 18.742], [9.798, 6.488, 18.978], [7.751, 4.595, 16.574], [4.755, 0.722, 14.63], [8.109, 6.381, 20.981], [9.784, 10.012, 15.376], [4.566, 2.022, 16.157], [9.803, 3.997, 19.068], [2.869, 9.21, 18.872], [4.71, 0.572, 17.291]]}, "structure_after_r2SCAN": {"cell_angstrom": [10.5, 10.5, 30.0], "elements": "O O Si O Si O Si O O O O Si O Si O O Si O O O O O O Si O O O O Si O O O Si Si Si O O Si O O Si O Si O O Si Si O O Si O Si Si O Si Si O O O O O O O O O O O Si O O Si Si Hf O O Hf O Hf Hf O O O O O O Hf O Hf O O O O O Hf Hf O Hf Hf O O Hf Hf O O Hf Hf Hf O O Hf O Hf O O O O O O Hf Hf O O O Hf O Hf O O O O O O O O O O O O Hf O O O Hf Hf O Rb O Ta O Rb Ta Ta Rb O O O O O O Rb Ta O O O", "tags": "11100011000100101010111111001111011110100100110001010000101110011011010122222211221222221121222212211121121121211122221212121121112111112112112111111111111111111111", "positions_angstrom": [[7.299, 2.819, 10.487], [3.542, 5.505, 10.112], [1.028, 7.572, 11.532], [10.055, 2.446, 9.181], [4.059, 4.326, 6.231], [10.076, 6.903, 8.022], [3.574, 6.46, 11.415], [8.215, 1.836, 12.65], [9.13, 8.247, 6.144], [6.52, 6.773, 7.986], [8.006, 0.011, 6.076], [4.714, 9.207, 10.969], [5.602, 4.932, 6.165], [1.937, 6.441, 5.923], [1.23, 7.512, 9.94], [5.473, 0.71, 6.813], [6.339, 5.568, 12.839], [7.048, 4.171, 8.218], [6.566, 5.962, 14.361], [9.766, 10.467, 7.929], [9.086, 0.64, 10.502], [5.857, 8.324, 10.263], [1.297, 9.064, 12.08], [3.348, 1.3, 9.691], [5.217, 2.272, 8.908], [9.988, 7.076, 11.779], [3.003, 5.303, 5.385], [2.064, 6.485, 7.548], [9.582, 1.59, 11.793], [6.623, 3.984, 12.667], [1.256, 4.392, 9.416], [4.849, 6.035, 12.309], [3.913, 1.186, 6.657], [8.752, 6.458, 10.867], [6.608, 2.862, 9.049], [4.352, 0.047, 10.137], [2.085, 6.464, 12.171], [9.46, 9.825, 6.439], [7.52, 6.193, 11.874], [7.665, 1.368, 8.27], [1.809, 9.397, 6.18], [8.199, 7.532, 9.773], [6.841, 5.403, 7.162], [6.835, 9.361, 8.189], [0.284, 0.814, 12.533], [10.368, 3.812, 10.044], [6.793, 7.977, 9.044], [0.389, 10.054, 5.655], [3.007, 0.001, 5.948], [4.604, 0.61, 13.062], [3.948, 2.685, 5.938], [2.91, 4.274, 9.254], [1.074, 7.456, 8.383], [0.328, 6.162, 5.618], [9.141, 1.09, 8.945], [9.542, 6.713, 6.496], [5.116, 9.648, 12.475], [3.537, 4.511, 7.711], [3.176, 2.894, 10.088], [5.499, 1.674, 12.17], [9.337, 5.088, 10.152], [3.166, 1.264, 8.103], [1.465, 8.93, 7.743], [2.985, 0.604, 12.74], [3.594, 8.042, 11.027], [2.218, 7.992, 5.418], [10.239, 3.09, 11.513], [6.846, 2.537, 12.061], [8.254, 5.712, 6.382], [1.938, 0.673, 10.399], [6.946, 0.243, 7.319], [1.659, 0.164, 11.919], [10.019, 8.916, 24.156], [3.015, 2.418, 22.588], [8.264, 4.822, 24.583], [8.267, 1.008, 23.068], [10.013, 2.42, 22.585], [4.766, 1.008, 23.071], [4.592, 5.361, 18.883], [8.492, 1.225, 20.727], [3.015, 7.666, 22.571], [1.267, 10.06, 24.588], [4.805, 9.039, 20.604], [8.27, 10.064, 24.589], [10.017, 5.139, 22.768], [6.517, 8.917, 24.16], [6.515, 10.393, 22.779], [1.268, 6.254, 23.051], [4.834, 3.838, 14.796], [6.546, 6.238, 19.036], [4.763, 10.064, 24.594], [5.008, 3.619, 17.38], [10.022, 7.666, 22.568], [3.017, 3.672, 24.169], [6.516, 3.675, 24.164], [8.264, 2.378, 24.54], [4.609, 10.63, 19.275], [10.015, 3.672, 24.167], [10.018, 10.393, 22.773], [5.027, 3.835, 20.301], [2.993, 7.917, 20.38], [8.338, 5.272, 19.381], [4.768, 2.376, 24.544], [2.753, 2.384, 15.941], [6.449, 7.786, 20.42], [1.267, 1.007, 23.067], [8.221, 2.594, 17.049], [1.258, 6.545, 20.857], [1.267, 7.618, 24.527], [10.016, 7.991, 20.452], [1.267, 4.816, 24.585], [3.09, 2.782, 20.514], [1.28, 3.863, 20.776], [4.67, 6.508, 20.78], [6.517, 5.14, 22.763], [8.27, 7.624, 24.522], [6.512, 2.419, 22.584], [3.018, 5.136, 22.771], [1.229, 5.223, 19.196], [8.267, 6.257, 23.049], [9.891, 9.627, 19.009], [4.768, 4.821, 24.585], [2.932, 6.632, 18.764], [3.016, 8.915, 24.159], [1.258, 9.048, 20.621], [10.095, 2.748, 20.522], [1.262, 2.373, 24.541], [9.985, 2.419, 15.906], [8.163, 9.021, 20.73], [6.689, 2.519, 15.84], [6.519, 7.669, 22.57], [6.461, 1.056, 19.327], [1.308, 0.379, 17.102], [2.967, 4.174, 19.046], [2.983, 1.448, 19.038], [0.175, 1.904, 18.68], [4.77, 7.623, 24.522], [8.308, 0.643, 17.51], [6.634, 2.688, 20.497], [3.017, 10.391, 22.775], [5.079, 6.032, 16.834], [4.661, 1.344, 20.973], [4.767, 6.255, 23.05], [1.319, 10.58, 19.182], [1.17, 4.207, 17.233], [5.536, 8.741, 16.163], [1.212, 1.282, 20.932], [1.045, 2.306, 16.951], [8.273, 3.886, 20.949], [2.702, 5.422, 15.437], [6.063, 4.698, 15.958], [8.027, 10.368, 19.272], [9.55, 4.631, 14.302], [6.634, 9.105, 18.746], [7.441, 3.407, 18.694], [9.939, 6.691, 18.9], [7.932, 4.684, 16.478], [4.856, 0.804, 14.594], [8.289, 6.559, 20.942], [9.9, 9.313, 16.234], [4.628, 2.132, 16.144], [9.965, 4.19, 19.07], [3.005, 9.38, 18.877], [4.82, 0.675, 17.256]]}, "run_times": ["melt and quench of 2 cells with the learned potential PET-MAD, 64 runs (164 atoms): 2,657 to 6,683 s each on 4 vCPUs (AMD EPYC, Intel Xeon).", "r²SCAN relaxation, 128 runs (164 atoms): 102 to 1,099 s each on 16 vCPUs (AMD EPYC, Intel Xeon).", "HSE06 single point, 4 runs (164 atoms): 450 to 1,037 s each on 16 vCPUs (AMD EPYC, Intel Xeon)."]}